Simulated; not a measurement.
{"formula": "Y6GeSe5", "space_group": "C2/m", "property": "orbital make-up of the electronic states", "method": {"name": "r²SCAN, with Löwdin's projections of the states", "program": "our DFT code", "known_error": "In our tests on 61 crystals, our DFT code and VASP agreed within 0.05 eV on a centre and 1 point on a share nine times in ten, but another choice of orbitals often changes a share by 10 to 60% of itself, and typically moves a centre by 0.1 eV, or by 0.3 for an early metal's d and 0.7 for a metal's p."}, "notes": ["Our DFT code projects the states on free atoms' orbitals, made orthogonal by Löwdin's method, and our own script averages over energy, so counts and shares are approximate.", "A shell's centre is the mean energy of the middle 80% of its filled states, over all its element's atoms, and its marks are the means around their 10% and 90% points. Its count includes its share of the bonds, so a formally empty shell has one too.", "Energies are from the Fermi level, and states are counted down to −17 eV. A shell may have gaps between its marks, so its centre is a mean and needn't be a level. Weight in a distant band can pull a mark far out, and the centre too.", "Densities of states are of both spins, and are converged to about 5%, except beside narrow peaks and in dips. Those at the Fermi level are averaged over about 0.1 eV, so beside a steep edge they take in its tail.", "The rest of the states lies in shells that aren't named, such as most elements' outer s, or in no orbital, as between the atoms. Most metals' empty p shells aren't projected on, so their neighbours' counts and shares take in part of that weight.", "The d shell of Y is wide enough to take in part of the neighbours' states, so its weight in the filled states and at the Fermi level can be too high.", "These states are calculated without spin–orbit coupling, which would split Se 4p."], "values": {"filled_shells": {"Y 4d": {"electrons_per_atom": 2.1, "centre_eV": null, "lower_mark_eV": null, "upper_mark_eV": -0.4}, "Ge 4s": {"electrons_per_atom": 1.3, "centre_eV": -8.93, "lower_mark_eV": -9.0, "upper_mark_eV": -7.8}, "Ge 4p": {"electrons_per_atom": 3.2, "centre_eV": -2.38, "lower_mark_eV": -3.8, "upper_mark_eV": -2.0}, "Se 4p": {"electrons_per_atom": 4.6, "centre_eV": -5.11, "lower_mark_eV": -6.2, "upper_mark_eV": -4.1}}, "states_at_the_fermi_level_per_eV_per_atom": 0.4, "mean_states_per_eV_per_atom_in_ranges_from_the_fermi_level": {"−1.5 to 0 eV": 0.22, "−0.3 to 0 eV": 0.36, "0 to 0.3 eV": 0.42, "0 to 1.5 eV": 0.61}, "shares_at_the_fermi_level_percent": {"Y 4d": 85, "Se 4p": 7, "Ge 4p": 2, "the rest": 6}, "states_at_the_fermi_level_per_eV_per_atom_of_its_element": {"Y 4d": 0.67, "Ge 4s": 0.004, "Ge 4p": 0.094, "Se 4p": 0.069}}, "structure": {"cell": {"a": 7.102, "b": 12.283, "c": 7.085, "beta": 109.45}, "sites": [["Y", "4i", 0.2406, 0, 0.7561], ["Y", "8j", 0.2417, 0.1617, 0.2428], ["Ge", "2a", 0, 0, 0], ["Se", "2d", 0, 0.5, 0.5], ["Se", "4g", 0, 0.3338, 0], ["Se", "4h", 0, 0.1701, 0.5]], "relaxed_in": "r²SCAN", "starting_structure": "a calculated one from the Alexandria database"}, "ground_state": {"method": "r²SCAN", "program": "our DFT code", "energy_above_hull_meV_per_atom": 0, "magnetic_order": "none"}, "notes_on_the_results": {"notes": ["Part of Y 4d lies far down, among the s bands, which pull its lower mark down to −10.1 eV, and can pull its centre too, which comes out at −3.67 eV, so neither is given as a value.", "Within 1.5 eV of the Fermi level the density of states, per eV and atom and averaged over about 0.1 eV, is highest (0.93) at the upper end of that range. Within 1.5 eV of the Fermi level it is lowest (0.062) at the lower end of that range."]}, "run_times": {"this_property": ["Our DFT code, r²SCAN single point with density of states (12 atoms, 6×6×6 k-mesh, 1,210-point k-mesh for the density of states): 40 s on 16 vCPUs (AMD EPYC)."]}}